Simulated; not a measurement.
{"material": "amorphous SiO₂/largely crystalline HfO₂ with an oxide layer of 50% Ga and 50% Zr", "family": "dipole layers between amorphous silica and largely crystalline hafnia", "design": {"dopant": "Zr", "codopant": "Ga", "share": 50}, "added_cations_1e14_per_cm2": {"Ga": 3.63, "Zr": 3.63}, "method": "Learned potentials made this structure. NEP89 quenched the two films, and PET-MAD relaxed them, and then, with every mass set to 25 u, melted the middle of the stack at 5000 K, held it at 3200 K for 4.5 ps, cooled it to 1400 K in 9 ps and then to 100 K, and relaxed it. r²SCAN at 500 eV (PAW, Γ point, dipole correction) then relaxed it for up to 12 steps, towards 0.12 eV/Å. Atoms tagged 0 stayed where the potentials put them, and those tagged 2 moved as one body. The undoped stacks' and crystalline oxides' values were calculated beforehand in the DFT code, with the same PAW files. A threshold shift is the vacuum step of a blank, which is the same stack with a layer of HfO₂, less this stack's.", "check_against_measurements": "This method missed its check: for six elements, differences between mean shifts were 0.32 V off, where 0.25 was allowed and predicting no change gives 0.44. That supports a large change's direction, and not its size. The other quantities are unchecked. No measured shift was compared for Ga. No measured shift was compared for Zr.", "limits": "There is no silicon channel, gate metal or fixed charge, and the layer was put at the interface by hand. The potentials have no explicit long-range electrostatics. PET-MAD's energies favour large dipoles more than r²SCAN's do, so it probably exaggerates differences between layers. The slab's free faces can set its gap. The melt's height is fixed by an assumed volume for each oxide, which the added thickness mostly repeats.", "note": "This is one small glass. Its step scatters from glass to glass by 0.6 to 1.2 V, depending on the layer, so only the mean of many is a prediction. A state's shares are as the DFT code divides it among the atoms, and another division would give other shares.", "zero_of_the_shifts": "The blank only adds HfO₂ to HfO₂, which should shift nothing, yet its vacuum step lies 0.26 ± 0.05 V from that of the stack with no layer, for an unknown cause. So the zero of these shifts is unsure by about that much, and those from the blank were mostly more negative than the measured ones.", "threshold_shift_of_all_cells_V": {"mean": 0.006, "standard_error": 0.062, "cells": 125, "mean_from_the_stack_with_no_layer": 0.278}, "r2SCAN": {"vacuum_step_hafnia_less_silica_eV": -1.846, "slab_gap_eV": 3.945, "highest_filled_state_shares": {"O": 0.95, "Si": 0.02, "Hf": 0.01, "Ga": 0.02, "Zr": 0.0}, "lowest_empty_state_shares": {"O": 0.42, "Si": 0.01, "Hf": 0.13, "Ga": 0.03, "Zr": 0.41}, "threshold_shift_V": 0.431, "largest_force_left_eV_per_angstrom": 0.076, "dopants": {"Ga": {"effective_coordination_number": 4.17, "oxygen_bond_angstrom": 1.876, "share_of_its_oxygens_on_Si": 0.36, "share_of_its_oxygens_on_Hf": 0.57}, "Zr": {"effective_coordination_number": 5.52, "oxygen_bond_angstrom": 2.121, "share_of_its_oxygens_on_Si": 0.21, "share_of_its_oxygens_on_Hf": 0.79}}, "Si_O_Si_bridges": 42, "oxygens_on_one_Si": 12, "O_O_bonds": 0}, "structure_from_the_learned_potentials": {"cell_angstrom": [10.5, 10.5, 29.0], "elements": "O O O O O Si Si O Si Si Si O Si Si O O O Si O Si Si O O Si Si Si O O O O O Si O O O O O O O O Si O O O Si O O O O O O O O Si O O O Si Si O Si Si Si O Si O Si O O O O O Hf O O O Hf O Hf O O O O O O O Hf O O O Hf Hf O O O O Hf O O O O O O Hf Hf O Hf O Hf O O Hf O O Hf Hf O O Hf O Hf O Hf O Hf O Hf O O Hf O Hf O O Hf O O O O O O O Hf Hf O O O O O O O Ga Ga Zr Zr O O Ga O O O Zr O Zr O Ga", "tags": "1010110000001111001011010011000100110011101000010101110010110100101101102112222212121122122122212121111111122221112221122112111222121212212112111111111111111111111111", "positions_angstrom": [[9.455, 7.412, 10.213], [6.463, 9.793, 5.273], [7.33, 3.309, 14.712], [7.145, 3.904, 5.654], [4.753, 6.927, 10.587], [9.348, 0.775, 9.047], [5.062, 9.721, 6.111], [4.737, 3.018, 6.197], [2.286, 0.317, 6.191], [1.471, 7.931, 7.46], [6.609, 5.971, 8.546], [3.157, 4.156, 7.927], [6.741, 1.785, 14.763], [8.617, 6.111, 10.693], [1.206, 8.124, 9.019], [3.356, 4.493, 15.118], [5.326, 6.929, 8.172], [5.747, 4.28, 6.389], [1.038, 8.624, 11.452], [3.699, 2.698, 7.387], [0.115, 8.536, 10.129], [4.659, 4.23, 10.473], [3.79, 0.089, 5.555], [3.886, 5.635, 10.921], [8.681, 3.822, 6.222], [6.807, 9.943, 8.54], [9.924, 9.972, 9.804], [3.657, 9.238, 10.672], [4.597, 8.189, 6.001], [6.177, 4.528, 7.94], [0.676, 4.201, 8.566], [4.132, 2.694, 10.082], [8.748, 3.639, 7.842], [8.982, 10.395, 5.334], [1.54, 3.293, 12.94], [7.104, 6.038, 10.081], [1.889, 9.407, 6.902], [8.011, 6.479, 7.825], [9.767, 2.176, 9.756], [7.704, 0.696, 9.054], [2.14, 4.266, 9.187], [4.516, 2.015, 8.606], [3.525, 5.784, 12.512], [9.978, 0.842, 7.55], [9.97, 1.032, 5.934], [5.452, 10.163, 7.65], [8.366, 7.775, 5.511], [2.506, 2.929, 10.058], [2.732, 6.909, 7.207], [2.011, 0.564, 11.466], [0.962, 0.732, 5.326], [2.867, 9.1, 13.19], [4.607, 1.731, 11.29], [2.395, 9.524, 11.666], [9.45, 2.54, 5.575], [2.49, 1.681, 7.064], [8.558, 6.168, 12.286], [7.912, 9.303, 5.852], [5.086, 8.491, 10.872], [6.248, 9.113, 9.875], [9.066, 6.73, 6.566], [8.09, 6.492, 13.782], [4.341, 6.862, 6.862], [4.889, 5.607, 5.957], [4.769, 1.926, 12.884], [9.337, 5.275, 5.884], [9.736, 3.673, 9.122], [5.447, 8.518, 12.48], [0.046, 7.358, 6.896], [2.479, 5.578, 10.07], [9.311, 4.718, 10.26], [7.828, 9.237, 7.486], [9.588, 9.408, 22.187], [9.14, 7.42, 18.152], [6.91, 5.805, 19.421], [0.2, 0.658, 21.908], [6.919, 7.658, 23.278], [5.768, 2.408, 23.717], [4.328, 2.406, 22.198], [2.96, 9.4, 23.66], [3.718, 7.503, 17.716], [0.515, 5.908, 23.723], [6.64, 4.759, 16.768], [5.768, 5.911, 23.717], [4.201, 2.418, 20.01], [9.411, 5.649, 20.157], [6.92, 4.159, 23.283], [2.958, 5.903, 23.671], [4.054, 9.373, 20.016], [0.201, 4.156, 21.911], [9.585, 2.408, 22.19], [0.098, 6.011, 18.544], [2.922, 0.656, 21.712], [5.448, 4.156, 21.901], [2.959, 2.399, 23.676], [1.19, 8.029, 18.711], [9.586, 5.908, 22.186], [9.292, 2.492, 20.089], [0.516, 2.406, 23.727], [9.171, 4.47, 17.978], [6.851, 2.03, 19.2], [4.853, 6.442, 15.767], [10.322, 0.718, 18.326], [5.53, 4.625, 14.992], [0.811, 2.022, 17.223], [6.526, 5.992, 13.924], [8.672, 4.194, 16.026], [5.449, 7.654, 21.892], [4.331, 5.904, 22.197], [2.925, 7.644, 21.712], [8.207, 2.412, 23.655], [10.228, 9.198, 18.035], [9.33, 9.34, 20.028], [4.279, 5.997, 19.979], [1.668, 7.654, 23.297], [1.666, 4.153, 23.303], [8.176, 4.158, 21.698], [6.177, 7.896, 18.101], [2.771, 6.021, 16.297], [8.175, 0.662, 21.698], [6.916, 0.659, 23.281], [0.926, 5.614, 16.805], [1.694, 9.512, 14.976], [8.207, 9.409, 23.648], [3.038, 4.122, 19.523], [2.171, 0.878, 16.289], [5.172, 0.659, 19.491], [2.923, 4.146, 21.719], [0.517, 9.406, 23.724], [4.332, 9.404, 22.189], [0.769, 0.32, 13.944], [1.668, 0.654, 23.299], [6.751, 9.886, 19.836], [0.204, 7.659, 21.903], [5.469, 5.982, 18.016], [5.768, 9.408, 23.711], [8.208, 5.912, 23.65], [1.78, 5.776, 19.647], [8.178, 7.656, 21.696], [8.222, 9.76, 17.676], [3.775, 9.552, 15.526], [5.446, 0.658, 21.896], [8.082, 4.121, 19.634], [2.955, 7.617, 19.629], [10.052, 2.802, 15.985], [7.849, 0.743, 15.234], [6.182, 1.271, 13.326], [9.016, 5.647, 14.831], [6.098, 8.85, 15.522], [1.62, 3.192, 18.537], [10.455, 9.167, 16.052], [2.954, 4.252, 13.338], [3.98, 0.934, 15.802], [8.064, 9.347, 15.641], [4.523, 8.04, 14.171], [3.549, 1.313, 13.803], [5.414, 2.091, 15.704], [4.952, 8.916, 17.063], [4.752, 0.203, 17.607], [4.802, 3.517, 13.265], [2.467, 7.469, 15.0], [7.664, 7.996, 19.509], [8.323, 8.04, 14.175], [8.393, 0.74, 19.5], [3.856, 4.744, 17.763], [1.688, 1.521, 12.951]]}, "structure_after_r2SCAN": {"cell_angstrom": [10.5, 10.5, 29.0], "elements": "O O O O O Si Si O Si Si Si O Si Si O O O Si O Si Si O O Si Si Si O O O O O Si O O O O O O O O Si O O O Si O O O O O O O O Si O O O Si Si O Si Si Si O Si O Si O O O O O Hf O O O Hf O Hf O O O O O O O Hf O O O Hf Hf O O O O Hf O O O O O O Hf Hf O Hf O Hf O O Hf O O Hf Hf O O Hf O Hf O Hf O Hf O Hf O O Hf O Hf O O Hf O O O O O O O Hf Hf O O O O O O O Ga Ga Zr Zr O O Ga O O O Zr O Zr O Ga", "tags": "1010110000001111001011010011000100110011101000010101110010110100101101102112222212121122122122212121111111122221112221122112111222121212212112111111111111111111111111", "positions_angstrom": [[9.458, 7.413, 10.218], [6.463, 9.793, 5.273], [7.38, 3.289, 14.714], [7.145, 3.904, 5.654], [4.768, 6.907, 10.587], [9.351, 0.77, 9.046], [5.062, 9.721, 6.111], [4.737, 3.018, 6.197], [2.286, 0.317, 6.191], [1.471, 7.931, 7.46], [6.609, 5.971, 8.546], [3.157, 4.156, 7.927], [6.793, 1.766, 14.763], [8.629, 6.103, 10.683], [1.209, 8.124, 9.02], [3.402, 4.463, 15.126], [5.326, 6.929, 8.172], [5.747, 4.28, 6.389], [1.045, 8.612, 11.453], [3.699, 2.698, 7.387], [0.119, 8.534, 10.128], [4.675, 4.216, 10.485], [3.79, 0.089, 5.555], [3.904, 5.618, 10.929], [8.681, 3.822, 6.222], [6.807, 9.943, 8.54], [9.931, 9.972, 9.807], [3.665, 9.208, 10.665], [4.597, 8.189, 6.001], [6.177, 4.528, 7.94], [0.676, 4.201, 8.566], [4.145, 2.684, 10.084], [8.748, 3.639, 7.842], [8.982, 10.395, 5.334], [1.597, 3.26, 12.95], [7.114, 6.032, 10.08], [1.889, 9.407, 6.902], [8.011, 6.479, 7.825], [9.768, 2.174, 9.754], [7.705, 0.695, 9.055], [2.142, 4.256, 9.189], [4.516, 2.015, 8.606], [3.573, 5.764, 12.529], [9.978, 0.842, 7.55], [9.97, 1.032, 5.934], [5.452, 10.163, 7.65], [8.366, 7.775, 5.511], [2.519, 2.922, 10.063], [2.732, 6.909, 7.207], [2.041, 0.538, 11.479], [0.962, 0.732, 5.326], [2.886, 9.064, 13.186], [4.63, 1.72, 11.29], [2.41, 9.496, 11.663], [9.45, 2.54, 5.575], [2.49, 1.681, 7.064], [8.58, 6.146, 12.278], [7.912, 9.303, 5.852], [5.099, 8.473, 10.863], [6.257, 9.1, 9.871], [9.066, 6.73, 6.566], [8.119, 6.495, 13.765], [4.341, 6.862, 6.862], [4.889, 5.607, 5.957], [4.818, 1.902, 12.882], [9.337, 5.275, 5.884], [9.737, 3.667, 9.117], [5.464, 8.502, 12.47], [0.046, 7.358, 6.896], [2.492, 5.558, 10.088], [9.319, 4.71, 10.26], [7.828, 9.237, 7.486], [9.577, 9.367, 22.187], [9.181, 7.385, 18.165], [6.93, 5.756, 19.413], [0.19, 0.617, 21.907], [6.908, 7.617, 23.278], [5.757, 2.367, 23.717], [4.318, 2.365, 22.198], [2.949, 9.358, 23.66], [3.743, 7.465, 17.716], [0.505, 5.867, 23.723], [6.682, 4.732, 16.752], [5.758, 5.87, 23.717], [4.209, 2.378, 20.011], [9.43, 5.599, 20.156], [6.909, 4.118, 23.283], [2.948, 5.862, 23.671], [4.07, 9.329, 20.021], [0.19, 4.115, 21.91], [9.574, 2.367, 22.19], [0.128, 5.965, 18.552], [2.912, 0.615, 21.712], [5.438, 4.115, 21.901], [2.949, 2.358, 23.676], [1.217, 8.004, 18.737], [9.576, 5.867, 22.186], [9.3, 2.448, 20.086], [0.505, 2.364, 23.727], [9.193, 4.44, 17.973], [6.864, 1.98, 19.189], [4.889, 6.409, 15.775], [10.321, 0.69, 18.29], [5.581, 4.617, 14.977], [0.845, 1.981, 17.208], [6.555, 6.005, 13.918], [8.718, 4.191, 16.015], [5.439, 7.613, 21.892], [4.32, 5.863, 22.197], [2.915, 7.603, 21.711], [8.196, 2.371, 23.655], [10.261, 9.159, 18.038], [9.347, 9.309, 20.025], [4.293, 5.951, 19.986], [1.657, 7.612, 23.296], [1.656, 4.112, 23.303], [8.165, 4.117, 21.698], [6.205, 7.854, 18.096], [2.8, 5.987, 16.299], [8.165, 0.621, 21.698], [6.906, 0.618, 23.28], [0.949, 5.599, 16.804], [1.734, 9.477, 14.98], [8.196, 9.368, 23.648], [3.061, 4.081, 19.514], [2.222, 0.84, 16.299], [5.188, 0.613, 19.497], [2.913, 4.105, 21.719], [0.506, 9.365, 23.724], [4.322, 9.363, 22.189], [0.809, 0.3, 13.973], [1.658, 0.613, 23.298], [6.773, 9.84, 19.825], [0.193, 7.618, 21.902], [5.505, 5.943, 18.005], [5.758, 9.367, 23.71], [8.197, 5.871, 23.65], [1.803, 5.734, 19.65], [8.167, 7.615, 21.695], [8.249, 9.691, 17.67], [3.819, 9.515, 15.518], [5.436, 0.617, 21.896], [8.107, 4.08, 19.63], [2.98, 7.571, 19.632], [10.103, 2.806, 15.99], [7.904, 0.733, 15.249], [6.238, 1.26, 13.323], [9.03, 5.662, 14.834], [6.144, 8.806, 15.526], [1.64, 3.159, 18.522], [10.5, 9.112, 16.06], [3.004, 4.227, 13.348], [4.037, 0.889, 15.808], [8.106, 9.325, 15.626], [4.553, 8.005, 14.159], [3.609, 1.279, 13.809], [5.472, 2.042, 15.712], [4.988, 8.872, 17.056], [4.785, 0.153, 17.612], [4.85, 3.492, 13.271], [2.518, 7.434, 15.003], [7.692, 7.959, 19.497], [8.358, 8.049, 14.138], [8.408, 0.696, 19.49], [3.889, 4.71, 17.768], [1.735, 1.487, 12.967]]}, "run_times": ["melt and quench of 2 cells with the learned potential PET-MAD, 64 runs (166 atoms): 2,154 to 4,766 s each on 4 vCPUs (AMD EPYC, Intel Xeon).", "r²SCAN relaxation, 128 runs (166 atoms): 99 to 749 s each on 16 vCPUs (AMD EPYC, Intel Xeon).", "HSE06 single point, 4 runs (166 atoms): 464 to 892 s each on 16 vCPUs (AMD EPYC, Intel Xeon)."]}